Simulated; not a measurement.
{"formula": "MgPdF6", "space_group": "P-31c", "property": "Bader charges", "method": {"name": "r²SCAN, with Bader's analysis of the density", "program": "our DFT code", "known_error": "In our tests on over 100 crystals, our DFT code's and VASP's mean charges of an element differed by 0.01 e in the median, and by about 0.3 e at most, in perchlorates, where our DFT code's match a calculation with all the electrons."}, "notes": ["A Bader charge is not an oxidation state: in a salt it's usually smaller, and in an alloy it also counts how the atoms share the space.", "Our own script averages the atoms' charges, and gives any maximum of the density on a bond between two like atoms of a non-metal or metalloid to those atoms.", "The remaining notes are on the crystal's structure and ground state.", "In our tests on compounds of Rh, Ir, Pd, Pt or Au with oxygen or a halogen, the gap in r²SCAN was typically 30 to 50% narrower than HSE06's, which may itself be too wide."], "caution": "The crystal's structure or ground state is in some doubt; see the notes after the results.", "structure": {"cell": {"a": 4.864, "c": 9.17}, "sites": [["Mg", "2c", "1/3", "2/3", 0.25], ["Pd", "2b", 0, 0, 0], ["F", "12i", 0.0121, 0.3259, 0.1217]], "relaxed_in": "r²SCAN", "starting_structure": "a calculated one from the Alexandria database"}, "values": {"mean_charges_e": {"Mg": 1.81, "Pd": 1.95, "F": -0.63}, "mean_basin_volumes_Å3": {"Mg": 4.6, "Pd": 10.2, "F": 13.2}}, "ground_state": {"method": "r²SCAN", "program": "our DFT code", "energy_above_hull_meV_per_atom": 8, "magnetic_order": "none"}, "notes_on_the_results": {"notes": ["The remaining notes are on the crystal's structure and ground state.", "The crystal lies 8 meV per atom above another structure of this formula, a measured one (COD 1537398) in space group R-3."]}, "run_times": {"this_property": ["Our DFT code, r²SCAN single point with Bader charges (16 atoms, 256 k-points): 14 s on 4 vCPUs (AMD EPYC)."]}}